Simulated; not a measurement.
{"material": "amorphous Si₄₈B₃₀Al₂₂ oxynitride with 35% N", "family": "silicate glasses and oxynitrides", "design": {"base": "Si", "second": "Al", "second_percent": 22, "third": "B", "third_percent": 30, "fourth": null, "fourth_percent": 0, "nitrogen": 35}, "nominal_atomic_percent": {"Al": 8.87, "B": 12.09, "N": 20.89, "O": 38.8, "Si": 19.35}, "method": "One cell of this glass, which learned potentials quenched from the melt and DFT then relaxed. One cell's values scatter about the glass's. Springs kept the hot anions from pairing. So fast a quench leaves more disorder than a real glass has, and the composition may really crystallise or unmix. VASP then calculated the cells in r²SCAN+rVV10 at one k-point, without spin. A cell counts as relaxed if no force is over 0.15 eV/Å. A learned potential proposes how the ions follow a strain or a field, and directions in which it slides are pinned. That can leave one cell's modulus a fifth too high. The moduli are Voigt's averages, an upper bound. Neighbours are counted within 1.32 times the cation's usual distance to its three nearest anions, and their means are over the cations. The mean bond length averages each kind of bond's median. The formation energy is from the elements' crystals and molecules, whose runs had their own cutoff and k-meshes, with no correction. The electrons' responses are plain r²SCAN's. The spectrum is of independent electrons on a finer mesh, with the empty bands raised by HSE06's shift. Tauc's line is fitted where α is 30,000 to 200,000 per cm, and no gap is given where it ends well below the cells' lowest transitions. The index is at 633 nm, from ε∞ in a finite field, with that spectrum's dispersion.", "check_against_measurements": {"summary": "Against measurements on dense films and bulk glasses of oxides and oxynitrides, this method's mean error, and its root-mean-square error in a change, were: density 1% low and 5% (45 cases); Young's modulus 18% low and 21% (29 cases); index 1% high and 3% (34 cases); dielectric constant κ 3% low and 37% (76 cases); Tauc gap 13% low and 23% (31 cases, and 1 with no value). Over amorphous materials of all sorts, they were 1% high and 2% for 50 bond lengths, and 1% high and 13% for 53 coordination numbers. No formation energy or thermal conductivity was compared.", "properties": {"density": {"bar": "met", "least_change_taken_as_resolved": "12%"}, "Young's modulus": {"bar": "missed, with an error in a change of 21% (23% among films), against a bar of 11% and 64% for predicting no change", "least_change_taken_as_resolved": "26%"}, "refractive index": {"bar": "missed, with an error in a change of 4.1% among films, against a bar of 3.5% and 19% for predicting no change", "least_change_taken_as_resolved": "7%"}, "dielectric constant κ": {"bar": "missed, with an error in a change of 37% (45% among films), against a bar of 15% and 90% for predicting no change", "least_change_taken_as_resolved": "57%"}, "Tauc gap": {"bar": "missed, with an error in a change of 23%, against a bar of 9% and 39% for predicting no change", "least_change_taken_as_resolved": "26%"}, "mean bond length": {"bar": "missed, with an error in a change of 2.7% among films, against a bar of 2% and 22% for predicting no change", "least_change_taken_as_resolved": "4%"}, "mean coordination number": {"bar": "missed, with an error in a change of 13% (15% among films), against a bar of 10% and 69% for predicting no change", "least_change_taken_as_resolved": "17%"}}}, "atoms_in_the_cell": {"Al": 9, "B": 12, "N": 21, "O": 38, "Si": 19}, "density_g_per_cm3": 2.456, "youngs_modulus_gpa": 114.972, "mean_coordination": 3.7, "mean_bond_length_angstrom": 1.648, "formation_energy_ev_per_atom": -2.18, "static_dielectric_constant": 5.504, "refractive_index": 1.665, "tauc_gap_ev": 5.18, "bulk_modulus_gpa": 84.705, "shear_modulus_gpa": 45.13, "electronic_dielectric_constant": 2.722, "hse06_gap_between_levels_at_gamma_ev": 5.366, "failures": [], "structure_from_the_learned_potential": {"cubic_cell_side_angstrom": 10.692, "positions_angstrom": {"Al": [[3.491, 7.4, 3.812], [3.993, 8.107, 0.648], [7.579, 3.579, 10.35], [8.538, 2.104, 2.553], [1.521, 4.564, 7.998], [6.446, 6.538, 9.959], [3.327, 0.751, 0.817], [2.768, 10.523, 3.961], [0.434, 1.66, 4.4]], "B": [[9.696, 0.189, 10.413], [5.041, 10.49, 10.228], [9.919, 8.721, 5.032], [7.198, 4.4, 3.714], [1.603, 7.08, 1.942], [0.562, 1.744, 7.875], [7.902, 7.711, 4.71], [0.003, 5.328, 0.963], [3.131, 6.253, 6.473], [4.257, 4.719, 10.582], [3.198, 2.607, 4.368], [8.208, 5.413, 1.516]], "N": [[4.205, 9.856, 0.477], [4.127, 3.601, 3.849], [1.744, 1.7, 0.402], [5.129, 5.292, 9.612], [7.53, 9.83, 7.402], [10.219, 2.826, 5.392], [3.491, 8.987, 4.59], [4.775, 4.558, 1.237], [7.197, 5.307, 2.545], [7.293, 7.232, 5.962], [0.341, 0.566, 7.39], [1.166, 6.225, 0.908], [6.988, 7.86, 8.844], [6.289, 4.852, 4.796], [9.336, 7.456, 4.428], [8.004, 3.252, 3.933], [2.847, 4.424, 10.214], [9.568, 5.782, 1.805], [0.186, 4.012, 0.325], [3.523, 6.062, 5.138], [0.688, 2.96, 8.483]], "O": [[9.717, 1.495, 10.013], [5.706, 1.056, 7.391], [0.263, 8.777, 5.919], [2.915, 7.603, 2.067], [5.953, 5.373, 7.283], [9.266, 9.91, 4.736], [1.103, 4.921, 6.37], [10.494, 10.482, 0.781], [4.326, 1.907, 1.656], [3.29, 5.218, 7.458], [3.535, 1.332, 4.386], [2.08, 0.074, 2.303], [4.405, 0.963, 9.674], [5.627, 7.139, 0.861], [8.899, 9.911, 9.862], [2.817, 7.474, 6.924], [8.361, 4.568, 6.312], [1.208, 0.165, 4.847], [8.16, 2.96, 1.142], [4.424, 3.134, 8.004], [7.603, 5.444, 0.201], [5.09, 8.69, 6.863], [6.34, 10.277, 9.903], [7.988, 1.895, 6.504], [0.128, 5.077, 3.986], [6.419, 2.618, 9.555], [8.856, 3.823, 9.211], [1.819, 2.945, 4.601], [7.245, 8.608, 3.885], [0.844, 7.335, 3.042], [1.057, 5.938, 8.925], [4.826, 6.286, 3.184], [2.583, 9.949, 6.886], [2.362, 3.692, 2.01], [6.752, 0.15, 5.07], [10.547, 1.614, 2.698], [7.99, 0.447, 2.773], [3.158, 7.238, 10.111]], "Si": [[5.304, 1.937, 8.676], [4.735, 4.716, 8.107], [0.803, 0.833, 1.525], [7.531, 9.511, 9.108], [1.791, 3.4, 0.508], [6.657, 8.325, 7.176], [5.707, 5.824, 1.877], [10.187, 6.425, 3.357], [10.151, 3.071, 9.721], [7.783, 10.171, 4.013], [7.066, 5.524, 6.128], [2.074, 6.065, 10.137], [3.963, 3.366, 2.168], [8.57, 3.097, 5.572], [1.044, 10.169, 6.394], [3.568, 8.797, 6.295], [4.669, 5.079, 4.424], [0.617, 4.086, 5.145], [7.035, 0.582, 6.609]]}}, "structure_relaxed_by_dft": {"cubic_cell_side_angstrom": 10.693, "positions_angstrom": {"Al": [[3.495, 7.388, 3.804], [3.998, 8.093, 0.643], [7.587, 3.578, 10.355], [8.547, 2.12, 2.565], [1.482, 4.58, 7.975], [6.452, 6.532, 9.957], [3.345, 0.755, 0.769], [2.763, 10.508, 3.949], [0.45, 1.671, 4.412]], "B": [[9.706, 0.18, 10.418], [5.071, 10.483, 10.24], [9.908, 8.707, 5.037], [7.207, 4.411, 3.723], [1.599, 7.085, 1.938], [0.553, 1.748, 7.855], [7.879, 7.705, 4.697], [0.005, 5.321, 0.967], [3.109, 6.25, 6.469], [4.263, 4.723, 10.596], [3.214, 2.596, 4.376], [8.209, 5.415, 1.525]], "N": [[4.226, 9.845, 0.473], [4.147, 3.582, 3.858], [1.754, 1.698, 0.401], [5.112, 5.312, 9.618], [7.528, 9.836, 7.406], [10.227, 2.845, 5.396], [3.491, 8.977, 4.588], [4.798, 4.542, 1.24], [7.208, 5.316, 2.555], [7.285, 7.238, 5.958], [0.311, 0.574, 7.364], [1.171, 6.217, 0.913], [6.979, 7.867, 8.843], [6.29, 4.86, 4.802], [9.322, 7.452, 4.421], [8.015, 3.264, 3.945], [2.858, 4.428, 10.227], [9.565, 5.784, 1.798], [0.192, 4.0, 0.334], [3.511, 6.053, 5.136], [0.692, 2.964, 8.47]], "O": [[9.725, 1.483, 10.001], [5.706, 1.065, 7.396], [0.259, 8.772, 5.923], [2.92, 7.599, 2.064], [5.919, 5.393, 7.28], [9.246, 9.9, 4.761], [1.079, 4.967, 6.351], [10.501, 10.488, 0.795], [4.329, 1.892, 1.647], [3.258, 5.206, 7.453], [3.525, 1.312, 4.388], [2.091, 0.05, 2.291], [4.418, 0.968, 9.694], [5.624, 7.136, 0.859], [8.912, 9.898, 9.867], [2.821, 7.476, 6.928], [8.352, 4.575, 6.332], [1.202, 0.157, 4.837], [8.17, 2.965, 1.147], [4.409, 3.141, 8.018], [7.587, 5.43, 0.203], [5.084, 8.709, 6.872], [6.375, 10.301, 9.918], [7.998, 1.894, 6.511], [0.173, 5.083, 3.939], [6.42, 2.632, 9.552], [8.864, 3.814, 9.212], [1.834, 2.949, 4.631], [7.233, 8.617, 3.871], [0.827, 7.368, 3.026], [1.046, 5.937, 8.935], [4.823, 6.275, 3.179], [2.577, 9.955, 6.886], [2.38, 3.685, 2.016], [6.741, 0.151, 5.074], [10.57, 1.623, 2.705], [8.013, 0.464, 2.79], [3.144, 7.245, 10.11]], "Si": [[5.299, 1.946, 8.679], [4.708, 4.731, 8.118], [0.821, 0.835, 1.534], [7.541, 9.507, 9.107], [1.801, 3.399, 0.512], [6.65, 8.33, 7.175], [5.717, 5.818, 1.876], [10.183, 6.433, 3.347], [10.163, 3.064, 9.723], [7.776, 10.173, 4.016], [7.055, 5.531, 6.141], [2.075, 6.056, 10.143], [3.986, 3.352, 2.175], [8.574, 3.106, 5.585], [1.035, 10.171, 6.387], [3.566, 8.804, 6.29], [4.668, 5.073, 4.433], [0.623, 4.104, 5.125], [7.037, 0.585, 6.61]]}}, "run_times": ["melt and quench on the learned potential PET-MAD-S 1.6 (with VASP's single points, to correct its pressure), 6 runs (97 to 102 atoms): 5,406 to 6,277 s each on 4 vCPUs (AMD EPYC).", "r²SCAN+rVV10 relaxation in VASP, 6 runs (97 to 102 atoms): 229 to 572 s each on 16 vCPUs (AMD EPYC).", "r²SCAN response to a field in VASP, 4 runs (97 to 102 atoms): 723 to 1,354 s each on 16 vCPUs (AMD EPYC, Intel Xeon).", "r²SCAN+rVV10 force constants in VASP, 4 runs (97 to 102 atoms): 238 to 685 s each on 16 vCPUs (AMD EPYC, Intel Xeon).", "r²SCAN+rVV10 elastic constants in VASP, 6 runs (97 to 102 atoms): 499 to 1,124 s each on 16 vCPUs (AMD EPYC, Intel Xeon).", "HSE06 levels in VASP, 4 runs (97 to 102 atoms): 102 to 168 s each on 16 vCPUs (AMD EPYC, Intel Xeon).", "r²SCAN optical spectrum in VASP, 4 runs (97 to 102 atoms): 252 to 519 s each on 16 vCPUs (AMD EPYC, Intel Xeon).", "r²SCAN response to a field in VASP (again, by damped steps, as the Born charges had missed their sum rule) (102 atoms): 1,699 s on 16 vCPUs (Intel Xeon)."]}